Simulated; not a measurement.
{"formula": "Cd2GeSiAs4", "space_group": "I-4", "property": "point defect", "of": {"defect": "Al on Si's site"}, "method": {"name": "r²SCAN+rVV10 supercell at one k-point, searched from several starting structures in PBEsol, corrected for its size, and set against HSE06's band edges", "program": "VASP 6.6.1, with our DFT code for the band edges and the permittivity, and pydefect 0.10.1 for the correction", "known_error": "Twenty-four acceptors' levels were 0.26 eV from measured ones on average, and mostly too deep; formation energies were 0.5 eV off for Schottky and Frenkel pairs, nearly all in halides, and a like calculation of neutral oxygen vacancies was 0.8 eV off."}, "notes": ["Charges from +1 to −1 were calculated, in a supercell of 48 atoms whose images lie 10.9 Å apart. There, at one mean-value k-point, away from Γ, VASP relaxed eight defect structures with PBEsol, and then, with r²SCAN+rVV10, the best at each charge that the defect held. A relaxation stops, often at its first step in the second functional, once it is predicted to gain under 4 meV more in the first or 8 meV in the second, and that gain is counted. One that runs out of steps may have up to 50 meV left. The size correction (after Kumagai and Oba) uses a static permittivity of 14.9 to 15.0 by axis.", "Only the nearest neighbours are listed, so longer bonds may be left out."], "caution": "Some of these results are doubtful; see the notes after them.", "values": {"host_band_gap_eV": 1.01, "stable_charges": [0, -1], "transition_levels": [{"charges": "0/-1", "above_valence_band_eV": 0.02, "below_conduction_band_eV": 0.99, "kind": "shallow acceptor"}], "formation_energy_with_fermi_level_at_valence_band_top_eV": {"0": 0.69, "-1": 0.71}, "formation_energy_with_fermi_level_in_mid_gap_eV": 0.2, "growth_for_these_energies": {"favours_the_defect": "most", "chemical_potentials_from_elements_at_0_K_eV": {"Al": -1.09, "Si": -0.34}, "in_equilibrium_with": ["solid CdGeAs₂ from the Materials Project", "solid AlAs from the Materials Project", "solid CdAs from the Materials Project"]}}, "structure": {"cell": {"a": 5.927, "c": 11.061}, "sites": [["Cd", "2a", 0, 0, 0], ["Cd", "2c", 0, 0.5, 0.25], ["Ge", "2b", 0, 0, 0.5], ["Si", "2d", 0, 0.5, 0.75], ["As", "8g", 0.2158, 0.2557, 0.6278]], "relaxed_in": "r²SCAN+rVV10", "starting_structure": "a calculated one from the Open Quantum Materials Database"}, "ground_state": {"method": "r²SCAN+rVV10", "program": "our DFT code", "energy_above_hull_meV_per_atom": 0, "magnetic_order": "none"}, "notes_on_the_results": {"notes": ["Aligned by the mean electrostatic potential, HSE06's valence-band top lies 0.16 eV below r²SCAN+rVV10's, and its conduction-band bottom 0.20 eV above r²SCAN+rVV10's, whose gap is 0.65 eV with the supercell's settings. Unless it is said below, a deep level stays put while those edges move, so its depth changes by that edge's shift.", "The level (0/−1) is shallow: no deeper state of its hole was found by a search that began in PBEsol, and a hydrogen-like model with a calculated band mass of 0.27 free-electron masses binds it by roughly 0.016 eV.", "At a charge of −1, it has 4 As at 2.42 Å, where Si had 4 As at 2.36 Å.", "With the Fermi level at the valence-band top, the formation energy is 1.20 eV at a charge of +1. By these runs that charge is never stable, and in a larger cell the defect may not keep it.", "With the Fermi level less than 0.30 eV below the conduction-band bottom its energy is below zero, so it would form until it had pushed the Fermi level back.", "The remaining notes are on the crystal's structure and ground state.", "At its size, the gap in r²SCAN+rVV10 is typically 20 to 40% too narrow, by our tests, and can be under half the real one."]}, "run_times": {"this_property": ["Our DFT code, r²SCAN single point, 2 runs (8 atoms): 8 s (4×4×4 k-mesh) and 16 s (200 k-points) on 4 vCPUs (AMD EPYC).", "Our DFT code, r²SCAN single point with band energies, 3 runs (8 atoms): from 13 s (128 k-points, bands at 3 k-points) to 30 s (128 k-points, bands at 97 k-points) on 4 vCPUs (AMD EPYC), summing to 56 s.", "Our DFT code, HSE06 single point with band energies (8 atoms, 75 k-points, bands at 2 k-points): 71 s on 16 vCPUs (AMD EPYC).", "Our DFT code, r²SCAN DFPT Γ-point phonons, permittivity and Born charges with their ground state (8 atoms, 200 k-points, further k-points of its own for the field's response): 2.4 min on 16 vCPUs (AMD EPYC).", "pydefect, finite-size charge corrections, 8 runs: 2 to 3 s each on 4 vCPUs (AMD EPYC), summing to 19 s.", "Its runs, timed or not, include those on the perfect crystal, and any on an element, but not those behind its hull of competing phases."]}}